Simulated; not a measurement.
{"formula": "Cs4Hg2PbSn", "space_group": "Amm2", "property": "refractive index and optical absorption", "method": {"name": "r²SCAN by independent particles, moved to HSE06's gap, without excitons, local fields, phonons or spin–orbit coupling", "program": "dft", "known_error": "In our tests on 54 crystals with direct gaps over 1.2 eV, it missed the refractive index measured below the gap by 3% on average, while Abbe numbers were about a quarter too high, and absorption near the edge was often only half the measured."}, "notes": ["If p, d or f levels of Hg and Pb form a band edge, spin–orbit coupling mixes them, which can brighten a weak or forbidden transition, though not one that parity forbids, and can shrink the spread between polarisations.", "The remaining notes are on the crystal's structure and ground state.", "Without spin–orbit coupling, the gap in r²SCAN of a compound of Pb, Bi or Po can be far wider than the real one, as it is in PbTe and Bi₂Te₃."], "structure": {"cell": {"a": 7.323, "b": 12.116, "c": 8.536}, "sites": [["Cs", "4d", 0, 0.1656, 0], ["Cs", "4e", 0.5, 0.1668, 0.3299], ["Hg", "4c", 0.2531, 0, 0.6688], ["Pb", "2a", 0, 0, 0.4154], ["Sn", "2b", 0.5, 0, 0.9157]], "relaxed_in": "r²SCAN", "starting_structure": "a calculated one from the Open Quantum Materials Database"}, "values": {"refractive_index_at_long_wavelengths": 3.38, "electronic_permittivity": 11.4, "refractive_index_at_589_nm": 3.45, "refractive_index_at_589_nm_by_polarisation": {"along a": 3.51, "along b": 2.51, "along c": 4.33}, "birefringence_at_long_wavelengths": 0.853, "birefringence_at_589_nm": 1.814, "abbe_number": null, "onset_of_direct_absorption_at_1_per_μm_eV": 0.79, "onset_above_band_gap_eV": 0.05, "onset_of_direct_absorption_at_10_per_μm_eV": 1.46, "direct_absorption_at_589_nm_per_μm": 66, "efficiency_of_an_ideal_solar_cell_0.5_μm_thick_by_direct_absorption_percent": 22.8}, "ground_state": {"method": "r²SCAN", "program": "dft", "energy_above_hull_meV_per_atom": 0, "magnetic_order": "none"}, "notes_on_the_results": {"notes": ["Every transition is moved up by 0.17 eV, which makes the least direct gap 0.74 eV, as in HSE06. That is also its band gap.", "The transition across r²SCAN's least direct gap, at Γ, is weak: its Kane energy 2|p|²/m is 0.44 eV, as a mean over polarisations (0.00 along a, 1.3 along b and 0.00 along c). The first transition at that point whose mean Kane energy is 1 eV or more lies 1.14 eV higher.", "Some polarisation reaches 1 per μm at 0.74 eV, and at 1.26 eV all of them do, a spread of 0.52 eV. By axis, it is first reached at 1.26 eV along a, 0.74 eV along b and 1.15 eV along c.", "Up to 8 eV, the mean ε₂, smoothed by 0.1 eV, has peaks of 20 at 2.0 eV, 4.0 at 4.6 eV and 4.0 at 5.4 eV.", "Light of 589 nm lies above the direct gap, so the index there is the real part of a complex one, which we haven't tested and which can change fast with the wavelength. The mean index doesn't rise from 656 nm to 486, where it is 3.79 and 1.90, so it has no Abbe number.", "Sunlight (AM1.5G) offers 58.1 mA/cm² above the band gap of 0.74 eV, of which a film 500 nm thick on a mirror, with no reflection at its front, absorbs 53.6. With only the radiative loss of a perfect absorber with that gap, a film's efficiency would be 22.8%.", "The onsets share the error of HSE06's gap. In our tests on 27 semiconductors to which it gave under 1 eV, HSE06 missed the measured gap by 0.2 eV on average."]}, "run_times": {"this_property": ["HSE06 single point with band energies (8 atoms, 60 k-points, bands at 10 k-points): 38 s on 32 vCPUs (Intel Xeon).", "r²SCAN single point with independent-particle optics (8 atoms, 105 k-points, 114 bands, k·p interpolation between the k-points): 89 s on 4 vCPUs (Intel Xeon).", "r²SCAN single point with independent-particle optics (8 atoms, 105 k-points, 1 k-point for the optics, 16 empty bands): 39 s on 4 vCPUs (Intel Xeon).", "Together these used 29 vCPU-minutes."]}}